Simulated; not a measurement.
{"formula": "MgCd2RuO6", "space_group": "P2_1/c", "property": "orbital make-up of the electronic states", "method": {"name": "r²SCAN, with Löwdin's projections of the states", "program": "our DFT code", "known_error": "In our tests on 61 crystals, our DFT code and VASP agreed within 0.05 eV on a centre and 1 point on a share nine times in ten, but another choice of orbitals often changes a share by 10 to 60% of itself, and typically moves a centre by 0.1 eV, or by 0.3 for an early metal's d and 0.7 for a metal's p."}, "notes": ["Our DFT code projects the states on free atoms' orbitals, made orthogonal by Löwdin's method, and our own script averages over energy, so counts and shares are approximate.", "A shell's centre is the mean energy of the middle 80% of its filled states, over all its element's atoms, and its marks are the means around their 10% and 90% points. Its count includes its share of the bonds, so a formally empty shell has one too.", "What a shell has below the lowest energy that is counted, as in the 2s bands of N, O and F, is left out, so its count can be short.", "In our tests against measurement (in arXiv:1505.05245 and arXiv:2007.11150), r²SCAN put the d states of Zn and Cd 1.6 to 3.2 eV too high.", "Energies are from the Fermi level, and states are counted down to −12 eV, or −17 for Cd 4d. A shell may have gaps between its marks, so its centre is a mean and needn't be a level. Weight in a distant band can pull a mark far out, and the centre too.", "Densities of states are of both spins, and are converged to about 5%, except beside narrow peaks and in dips. Those at the Fermi level are averaged over about 0.1 eV, so beside a steep edge they take in its tail.", "The rest of the states lies in shells that aren't named, such as most elements' outer s, or in no orbital, as between the atoms. Most metals' empty p shells aren't projected on, so their neighbours' counts and shares take in part of that weight.", "The remaining notes are on the crystal's structure and ground state.", "Without a U, r²SCAN can turn an insulating oxide or halide with moments into a metal.", "r²SCAN can give a metal moments that are too large, or that the real one lacks, and can choose the wrong order."], "caution": "The crystal's structure or ground state is in some doubt; see the notes after the results.", "values": {"filled_shells": {"Cd 4d": {"electrons_per_atom": 9.9, "centre_eV": -7.02, "lower_mark_eV": -7.5, "upper_mark_eV": -5.2}, "Ru 4d": {"electrons_per_atom": 5.4, "centre_eV": -4.77, "lower_mark_eV": -7.0, "upper_mark_eV": -0.8}, "O 2p": {"electrons_per_atom": 5.1, "centre_eV": -2.91, "lower_mark_eV": -6.2, "upper_mark_eV": -1.0}}, "states_at_the_fermi_level_per_eV_per_atom": 0.38, "mean_states_per_eV_per_atom_in_ranges_from_the_fermi_level": {"−1.5 to 0 eV": 0.64, "−0.3 to 0 eV": 0.29, "0 to 0.3 eV": 0.31, "0 to 1.5 eV": 0.26}, "shares_at_the_fermi_level_percent": {"O 2p": 61, "Ru 4d": 33, "Cd 4d": 2, "the rest": 4}, "states_at_the_fermi_level_per_eV_per_atom_of_its_element": {"Cd 4d": 0.034, "Ru 4d": 1.23, "O 2p": 0.38}}, "structure": {"cell": {"a": 5.344, "b": 5.454, "c": 9.333, "beta": 124.68}, "sites": [["Mg", "2a", 0, 0, 0], ["Cd", "4e", 0.2583, 0.0465, 0.7501], ["Ru", "2d", 0.5, 0, 0.5], ["O", "4e", 0.1614, 0.0385, 0.2597], ["O", "4e", 0.2552, 0.6885, 0.0486], ["O", "4e", 0.3719, 0.208, 0.0552]], "relaxed_in": "r²SCAN", "starting_structure": "a calculated one from the Alexandria database"}, "ground_state": {"method": "r²SCAN", "program": "our DFT code", "energy_above_hull_meV_per_atom": 42, "magnetic_order": "ferromagnetic"}, "notes_on_the_results": {"notes": ["Within 1.5 eV of the Fermi level the density of states, per eV and atom and averaged over about 0.1 eV, is highest (1.29) at −1.15 eV. It stays above half of that from −2.53 to −0.88 eV, which reaches beyond those 1.5 eV. Within 1.5 eV of the Fermi level it is lowest (0.040) at +0.45 eV.", "The remaining notes are on the crystal's structure and ground state.", "The ground state leaves out spin–orbit coupling, which is strong on Ru, and can change or remove the moments, and with them the order and any gap."]}, "run_times": {"this_property": ["Our DFT code, r²SCAN single point with density of states (20 atoms, 245 k-points, 1,296-point k-mesh for the density of states, spin-polarised): 4.5 min on 16 vCPUs (Intel Xeon)."]}}